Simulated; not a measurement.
{"formula": "Ni5Rh5Pt2", "space_group": "C2/m", "property": "plasma frequency and Fermi velocity", "method": {"name": "r²SCAN", "program": "The DFT code and BoltzTraP2 26.3.1", "known_error": "In our tests on 28 metals, its plasma frequencies missed the measured ones by 13% in the median and were mostly too high, most of all in the magnets Fe and FeSn, at 1.7 and 2.6 times the measured."}, "notes": ["BoltzTraP2 interpolated the bands from 8588 irreducible k-points. The sums over the Fermi surface are at 300 K, without spin–orbit coupling. The plasma frequency is Drude's, unscreened. All electrons are taken to have one mean free path λ, which isn't calculated. Correlations that make electrons heavier are left out.", "These are the figures of the magnetic order that is given, and can change much with that order.", "The remaining notes are on the crystal's structure and ground state.", "The magnetic orders were compared without spin–orbit coupling, which is strong on Rh, and can change which is lowest.", "r²SCAN can give a metal moments that are too large, or that the real one lacks, and can choose the wrong order."], "structure": {"cell": {"a": 11.265, "b": 3.7, "c": 8.355, "beta": 116.79}, "sites": [["Ni", "2a", 0, 0, 0], ["Ni", "4i", 0.0812, 0, 0.744], ["Ni", "4i", 0.1634, 0, 0.499], ["Rh", "2d", 0, 0.5, 0.5], ["Rh", "4i", 0.2513, 0, 0.2603], ["Rh", "4i", 0.4138, 0, 0.7419], ["Pt", "4i", 0.3387, 0, 0.0045]], "relaxed_in": "r²SCAN", "starting_structure": "a calculated one from the Alexandria database"}, "values": {"plasma_frequency_eV": 4.7, "rms_fermi_velocity_1e5_m_per_s": 3.3, "resistivity_times_mean_free_path_1e-16_ohm_m2": 8.66, "lowest_plasma_frequency_eV": 4.08, "highest_plasma_frequency_eV": 4.99, "resistivity_times_mean_free_path_along_best_axis_1e-16_ohm_m2": 7.61, "resistivity_times_mean_free_path_along_worst_axis_1e-16_ohm_m2": 10.8, "spin_polarisation_of_current_percent": 12}, "ground_state": {"method": "r²SCAN", "program": "dft", "energy_above_hull_meV_per_atom": 48, "magnetic_order": "ferromagnetic"}, "notes_on_the_results": {"notes": ["The plasma frequency is 4.99 eV at 10° from c, 4.96 along b and 4.08 at 10° from the normal to the bc plane, with a root mean square of 4.70.", "The resistivity times λ is 7.61 × 10⁻¹⁶ Ω m² at 11° from c, 8.17 along b and 10.8 at 11° from the normal to the bc plane, with a harmonic mean of 8.66.", "The mean plasma frequency is 3.52 eV for the majority spin and 3.11 eV for the minority spin, which add in squares. In these sums the two spins have 0.31 and 0.69 states per eV and atom, with root-mean-square velocities of 4.43 and 2.63 × 10⁵ m/s. With one relaxation time, the current's spin polarisation is 12%, in favour of the majority spin."]}, "run_times": {"this_property": ["r²SCAN single point with band energies, 46 runs (12 atoms, 675 k-points, spin-polarised): from 30 s (bands at 330 k-points) to 2.9 min (bands at 331 k-points) on 16 vCPUs, summing to 42 min.", "BoltzTraP2, band interpolation and Boltzmann transport, 4 runs (12 atoms): from 11 s (24 bands, 144 irreducible k-points) to 52 s (25 bands, 2,886 irreducible k-points) on 4 vCPUs (AMD EPYC), summing to 93 s.", "BoltzTraP2, band interpolation and Boltzmann transport (12 atoms, 25 bands, 8,588 irreducible k-points): 4.2 min on 32 vCPUs (AMD EPYC).", "Together these used 14 vCPU-hours."]}}